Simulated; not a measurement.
{"formula": "Ag2Ta4O11", "space_group": "R-3c", "property": "point defect", "of": {"defect": "O vacancy", "site": ["O", "36f", 0.0347, 0.2768, 0.531]}, "method": {"name": "DD-RSH-CAM supercell at one k-point, with the atoms held where r²SCAN left them after a search in PBEsol, and corrected for its size", "program": "VASP 6.6.1, with our DFT code for the band gap and the permittivities, and pydefect 0.10.1 for the correction", "known_error": "Seven anion vacancies' levels were 0.2 eV from measured ones on average."}, "notes": ["Charges from +2 to 0 were calculated, in a supercell of 102 atoms whose images lie 10.8 Å apart. There, at one mean-value k-point, away from Γ, VASP relaxed nine defect structures with PBEsol, and then, with r²SCAN, the best at each charge that the defect held. A relaxation stops, often at its first step in the second functional, once it is predicted to gain under 4 meV more in the first or 8 meV in the second, and that gain is counted. One that runs out of steps may have up to 50 meV left. The size correction (after Kumagai and Oba) uses a static permittivity of 59 to 107 by axis. Of three sites it is on the one that is lowest at a charge of +2, by 0.19 and 0.25 eV in PBEsol. Its other charges were started only there, and on another site its levels may differ.", "Only the nearest neighbours are listed, so longer bonds may be left out.", "The remaining notes are on the crystal's structure and ground state.", "r²SCAN puts Cu's and Ag's filled d levels too high, so such a compound's gap is typically 0.8 to 1.5 eV too narrow, and can close."], "caution": "Some of these results are doubtful; see the notes after them.", "values": {"host_band_gap_eV": 5.1, "stable_charges": [2, 0], "further_charges_may_be_stable": true, "transition_levels": [{"charges": "+2/0", "above_valence_band_eV": 3.61, "below_conduction_band_eV": 1.48}]}, "structure": {"cell": {"a": 6.213, "c": 36.957}, "sites": [["Ag", "12c", 0, 0, 0.1707], ["Ta", "6b", 0, 0, 0], ["Ta", "18e", 0.3635, 0, 0.25], ["O", "12c", 0, 0, 0.0932], ["O", "18e", 0.752, 0, 0.25], ["O", "36f", 0.0347, 0.2768, 0.531]], "relaxed_in": "r²SCAN", "starting_structure": "a calculated one from the Materials Project"}, "ground_state": {"method": "r²SCAN", "program": "our DFT code", "energy_above_hull_meV_per_atom": 0, "magnetic_order": "none"}, "notes_on_the_results": {"notes": ["VASP then ran DD-RSH-CAM on three of the defect's structures and on the perfect cell, with the atoms held. Those are the states that were stable in r²SCAN or might become so, and the hybrid hasn't tested any other charge. The valence-band top is the perfect cell's highest level, moved by r²SCAN's step from its k-point to the true top, and the gap of 5.1 eV is DD-RSH-CAM's by our DFT code. These values leave out spin–orbit coupling, which narrows the ground state's gap by 0.04 eV. DD-RSH-CAM's share of exact exchange falls from 100% at short range to 18% at long range, which is the inverse of the crystal's electronic permittivity, and is half way between at 0.3 Å. Where a band edge is made of d levels whose shell isn't full, DD-RSH-CAM's gap can be far too wide: by 1 to 3 eV in the monoxides from MnO to NiO (Liu et al., 2020, J. Phys.: Condens. Matter 32, 015502). In our tests it is 0.7 eV too wide in TiO₂, whose shell is empty, and in LiCoO₂, whose cobalt has no moment, it is 6.5 eV where HSE06 gives 4.2.", "As the Fermi level rises through the gap, the defect's charge goes from +2 to 0. (+2/0) lies 3.61 eV above the valence-band top and 1.48 eV below the conduction-band bottom. It takes more than one electron at once (negative U), and there the charge +1 lies 0.15 eV higher. No negative state was found to be stable in the gap.", "Counting from the valence-band top, the study from r²SCAN's energies, in HSE06's gap of 4.1 eV, has (+2/0) at 2.76 eV. That puts (+2/0) 1.37 eV below HSE06's conduction-band bottom.", "At a charge of +2, its 2 nearest Ta (at first 1.98 Å away) move about 0.3 Å outwards. At a charge of 0, one Ag atom nearby moves 1.3 Å towards the site, and then has 5 O at 2.58 to 3.10 Å, 1 Ag at 2.64 Å and 2 Ta at 2.87 to 2.90 Å.", "At a charge of +2, DD-RSH-CAM leaves a force of 0.9 eV/Å, net of any in the perfect cell, on an atom, so that state might gain up to some tenths of an eV by relaxing.", "No run was made at a negative charge, since the search stops where PBEsol shows no level of the defect's own for more electrons, so such a state isn't ruled out."]}, "run_times": {"this_property": ["Our DFT code, r²SCAN DFPT permittivity and Born charges with their ground state (34 atoms, 49 k-points, further k-points of its own for the field's response): 48 s on 16 vCPUs (AMD EPYC).", "Our DFT code, RPA@r²SCAN dielectric matrix at one q-point with its ground state (34 atoms, 4 k-points, 1,718 empty bands, 150 eV screening cutoff): 69 s on 16 vCPUs (AMD EPYC).", "Our DFT code, DD-RSH-CAM single point (34 atoms, 32 k-points): 2.1 min on 16 vCPUs (Intel Xeon).", "Our DFT code, DD-RSH-CAM's screened stand-in single point with band energies (34 atoms, 32 k-points, bands at 2 k-points): 3.4 min on 16 vCPUs (AMD EPYC).", "Our DFT code, r²SCAN single point (34 atoms, 32 k-points): 22 s on 4 vCPUs (Intel Xeon Platinum 8259CL).", "Our DFT code, HSE06 single point with band energies (34 atoms, 32 k-points, bands at 2 k-points): 96 s on 16 vCPUs (AMD EPYC).", "Our DFT code, r²SCAN single point with band energies (34 atoms, 50 k-points, bands at 4 k-points): 31 s on 4 vCPUs (Intel Xeon Platinum 8124M).", "Our DFT code, r²SCAN DFPT Γ-point phonons, permittivity and Born charges with their ground state (34 atoms, 49 k-points, further k-points of its own for the field's response): 2.8 min on 16 vCPUs (AMD EPYC).", "pydefect, finite-size charge corrections, 11 runs: 2 to 3 s each on 4 vCPUs, summing to 26 s.", "Its runs, timed or not, include those on the perfect crystal, and the semilocal search for the defect's structures."]}}